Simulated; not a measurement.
{"material": "amorphous SiO₂/largely crystalline HfO₂ with an oxide layer of 75% Zr and 25% Sr", "family": "dipole layers between amorphous silica and largely crystalline hafnia", "design": {"dopant": "Sr", "codopant": "Zr", "share": 75}, "added_cations_1e14_per_cm2": {"Sr": 1.81, "Zr": 5.44}, "method": "Learned potentials made this structure. NEP89 quenched the two films, and PET-MAD relaxed them, and then, with every mass set to 25 u, melted the middle of the stack at 5000 K, held it at 3200 K for 4.5 ps, cooled it to 1400 K in 9 ps and then to 100 K, and relaxed it. r²SCAN at 500 eV (PAW, Γ point, dipole correction) then relaxed it for up to 12 steps, towards 0.12 eV/Å. Atoms tagged 0 stayed where the potentials put them, and those tagged 2 moved as one body. The undoped stacks' and crystalline oxides' values were calculated beforehand in the DFT code, with the same PAW files. A threshold shift is the vacuum step of a blank, which is the same stack with a layer of HfO₂, less this stack's.", "check_against_measurements": "This method missed its check: for six elements, differences between mean shifts were 0.32 V off, where 0.25 was allowed and predicting no change gives 0.44. That supports a large change's direction, and not its size. The other quantities are unchecked. Measured with Sr alone, in other stacks: the most negative of five caps of unknown dose (Kirsch et al., Applied Physics Letters, 2008), whose shifts were 0.25 to 0.6 V in size (Sivasubramani et al., VLSI Symposium 2007). No measured shift was compared for Zr.", "limits": "There is no silicon channel, gate metal or fixed charge, and the layer was put at the interface by hand. The potentials have no explicit long-range electrostatics. PET-MAD's energies favour large dipoles more than r²SCAN's do, so it probably exaggerates differences between layers. The slab's free faces can set its gap. The melt's height is fixed by an assumed volume for each oxide, which the added thickness mostly repeats.", "note": "This is one small glass. Its step scatters from glass to glass by 0.6 to 1.2 V, depending on the layer, so only the mean of many is a prediction. A state's shares are as the DFT code divides it among the atoms, and another division would give other shares.", "zero_of_the_shifts": "The blank only adds HfO₂ to HfO₂, which should shift nothing, yet its vacuum step lies 0.26 ± 0.05 V from that of the stack with no layer, for an unknown cause. So the zero of these shifts is unsure by about that much, and those from the blank were mostly more negative than the measured ones.", "threshold_shift_of_all_cells_V": {"mean": -0.429, "standard_error": 0.064, "cells": 127, "mean_from_the_stack_with_no_layer": -0.161}, "r2SCAN": {"vacuum_step_hafnia_less_silica_eV": -0.204, "slab_gap_eV": 4.359, "highest_filled_state_shares": {"Si": 0.0, "O": 0.95, "Hf": 0.05, "Zr": 0.0, "Sr": 0.0}, "lowest_empty_state_shares": {"Si": 0.06, "O": 0.43, "Hf": 0.08, "Zr": 0.4, "Sr": 0.03}, "threshold_shift_V": -1.215, "largest_force_left_eV_per_angstrom": 0.073, "dopants": {"Sr": {"effective_coordination_number": 5.15, "oxygen_bond_angstrom": 2.569, "share_of_its_oxygens_on_Si": 0.5, "share_of_its_oxygens_on_Hf": 0.42}, "Zr": {"effective_coordination_number": 5.13, "oxygen_bond_angstrom": 2.085, "share_of_its_oxygens_on_Si": 0.26, "share_of_its_oxygens_on_Hf": 0.52}}, "Si_O_Si_bridges": 45, "oxygens_on_one_Si": 6, "O_O_bonds": 0}, "structure_from_the_learned_potentials": {"cell_angstrom": [10.5, 10.5, 29.0], "elements": "Si O O Si Si Si Si O O Si Si O Si O O O O O O Si O O Si O O O O Si O Si O Si O O O O O O Si O O O Si O Si O Si Si O Si O Si Si O O Si O O O O O O O Si O Si O O O O O O O O O Hf Hf Hf O O O Hf O Hf O Hf O Hf Hf Hf O O O Hf O O Hf Hf O O Hf Hf O O O Hf O O Hf O O Hf O O O O O Hf Hf O O Hf O O Hf O O Hf Hf O O O O O O O O O O O Hf O O O O O O Zr O O Zr Zr Sr Zr O Zr O Sr Zr O O O O O O O", "tags": "0001100000110101011101100110010111110111010011111000110111100100101010101212122222122221221121121121212111221112112121221122122221112112112111221111111111111111111111", "positions_angstrom": [[0.76, 0.581, 5.951], [4.452, 4.374, 8.117], [8.65, 3.185, 6.84], [3.638, 3.461, 12.331], [9.92, 4.947, 10.507], [4.683, 7.5, 6.65], [5.706, 1.906, 6.043], [0.191, 9.733, 6.657], [2.17, 0.05, 5.298], [8.631, 1.666, 6.251], [6.324, 7.263, 10.75], [4.74, 7.164, 10.455], [9.533, 9.768, 7.8], [0.182, 3.269, 14.123], [4.379, 6.017, 6.037], [2.355, 7.06, 12.146], [1.183, 1.844, 6.876], [1.589, 0.171, 10.972], [10.118, 3.731, 11.557], [8.062, 0.733, 12.491], [5.341, 3.475, 5.778], [5.696, 10.136, 9.347], [8.236, 6.108, 12.655], [3.704, 10.429, 7.553], [3.813, 7.754, 8.006], [4.327, 10.264, 11.658], [0.619, 6.022, 10.454], [9.352, 4.511, 7.444], [2.787, 3.875, 6.14], [2.582, 6.08, 13.411], [4.206, 8.718, 5.66], [9.518, 3.43, 13.062], [10.169, 9.925, 9.298], [8.78, 5.89, 11.15], [8.498, 2.179, 13.032], [1.269, 9.908, 14.141], [7.197, 1.58, 5.5], [6.518, 8.781, 11.36], [3.321, 4.225, 9.285], [6.675, 6.473, 12.166], [8.646, 0.603, 7.493], [3.934, 3.841, 10.741], [1.56, 3.396, 7.087], [2.054, 3.38, 8.632], [3.47, 7.203, 9.446], [4.808, 3.392, 13.436], [1.288, 7.377, 10.994], [3.083, 0.782, 11.138], [2.22, 8.128, 9.899], [7.62, 7.162, 7.799], [9.89, 1.242, 5.257], [4.726, 0.668, 8.583], [5.835, 10.194, 10.956], [6.142, 1.516, 16.135], [8.622, 8.436, 7.796], [0.098, 10.002, 10.861], [7.11, 6.958, 9.362], [3.747, 1.3, 9.725], [6.353, 8.73, 16.045], [9.582, 4.357, 9.04], [0.354, 4.46, 6.808], [6.851, 0.865, 11.378], [4.675, 0.869, 5.323], [4.265, 4.461, 6.492], [1.066, 8.283, 16.299], [3.661, 10.243, 5.928], [2.835, 5.747, 9.399], [8.454, 5.859, 7.215], [0.205, 8.479, 11.5], [5.608, 1.663, 7.66], [9.41, 0.143, 11.755], [6.298, 7.531, 6.912], [2.26, 1.434, 19.786], [6.478, 1.456, 23.74], [4.771, 4.985, 19.929], [5.04, 1.454, 22.214], [6.05, 1.493, 18.294], [10.296, 4.95, 22.21], [6.152, 10.203, 21.928], [8.923, 4.948, 23.678], [3.626, 6.71, 21.735], [10.29, 1.454, 22.212], [1.938, 3.206, 17.969], [5.038, 8.456, 22.22], [3.624, 10.208, 21.732], [7.625, 10.203, 23.312], [8.884, 3.194, 21.727], [3.412, 6.695, 19.581], [7.628, 6.702, 23.313], [7.629, 3.199, 23.31], [9.987, 1.405, 20.118], [8.871, 7.184, 13.668], [3.667, 8.46, 23.692], [0.702, 4.913, 18.434], [7.207, 6.636, 17.916], [8.878, 6.704, 21.728], [3.437, 10.194, 19.577], [8.636, 10.21, 19.625], [1.226, 8.455, 23.74], [9.977, 4.991, 20.095], [2.375, 6.704, 23.317], [8.549, 3.197, 19.669], [6.161, 3.202, 21.919], [7.463, 1.408, 19.828], [2.239, 8.452, 19.748], [3.37, 3.193, 19.545], [0.912, 3.202, 21.919], [6.484, 4.95, 23.74], [0.724, 1.448, 18.416], [6.115, 4.675, 16.152], [2.114, 10.211, 17.897], [2.377, 3.202, 23.314], [7.404, 10.331, 17.867], [9.979, 8.42, 20.091], [0.904, 6.704, 21.926], [4.778, 8.379, 19.994], [0.902, 10.205, 21.926], [8.559, 6.716, 19.614], [2.373, 10.205, 23.316], [8.919, 8.454, 23.683], [7.211, 3.229, 18.114], [6.046, 4.917, 18.23], [3.668, 1.455, 23.689], [3.634, 3.201, 21.731], [6.014, 8.436, 18.147], [6.153, 6.705, 21.929], [1.232, 4.952, 23.74], [10.289, 8.455, 22.212], [5.044, 4.952, 22.216], [0.375, 4.791, 16.427], [2.258, 4.934, 19.832], [10.09, 10.165, 18.228], [8.875, 10.205, 21.726], [7.463, 4.991, 19.817], [4.769, 1.505, 20.02], [6.479, 8.453, 23.743], [2.018, 6.617, 17.979], [3.917, 6.519, 14.198], [1.226, 1.458, 23.741], [7.447, 8.489, 19.642], [0.725, 8.44, 18.375], [1.417, 6.571, 14.456], [3.672, 4.953, 23.685], [8.918, 1.449, 23.685], [7.387, 10.385, 13.689], [4.848, 10.203, 18.141], [4.67, 3.149, 17.934], [4.834, 3.26, 15.517], [3.55, 8.788, 15.654], [3.172, 4.496, 15.782], [1.483, 3.278, 15.718], [2.294, 10.499, 15.789], [5.324, 8.388, 13.865], [0.052, 8.441, 14.524], [8.478, 4.688, 13.457], [2.853, 6.972, 16.072], [9.935, 6.72, 18.122], [8.57, 5.618, 15.977], [7.446, 10.32, 15.784], [2.534, 4.552, 12.867], [0.786, 1.406, 16.341], [9.198, 9.38, 15.533], [9.959, 3.148, 18.279], [2.944, 1.988, 12.187], [4.577, 6.829, 17.824], [3.21, 1.775, 15.442]]}, "structure_after_r2SCAN": {"cell_angstrom": [10.5, 10.5, 29.0], "elements": "Si O O Si Si Si Si O O Si Si O Si O O O O O O Si O O Si O O O O Si O Si O Si O O O O O O Si O O O Si O Si O Si Si O Si O Si Si O O Si O O O O O O O Si O Si O O O O O O O O O Hf Hf Hf O O O Hf O Hf O Hf O Hf Hf Hf O O O Hf O O Hf Hf O O Hf Hf O O O Hf O O Hf O O Hf O O O O O Hf Hf O O Hf O O Hf O O Hf Hf O O O O O O O O O O O Hf O O O O O O Zr O O Zr Zr Sr Zr O Zr O Sr Zr O O O O O O O", "tags": "0001100000110101011101100110010111110111010011111000110111100100101010101212122222122221221121121121212111221112112121221122122221112112112111221111111111111111111111", "positions_angstrom": [[0.76, 0.581, 5.951], [4.452, 4.374, 8.117], [8.65, 3.185, 6.84], [3.556, 3.429, 12.26], [9.887, 4.916, 10.516], [4.683, 7.5, 6.65], [5.706, 1.906, 6.043], [0.191, 9.733, 6.657], [2.17, 0.05, 5.298], [8.631, 1.666, 6.251], [6.254, 7.205, 10.706], [4.671, 7.129, 10.426], [9.533, 9.768, 7.8], [0.078, 3.148, 13.994], [4.379, 6.017, 6.037], [2.39, 7.084, 12.121], [1.183, 1.844, 6.876], [1.548, 0.109, 10.951], [9.99, 3.638, 11.489], [7.957, 0.658, 12.428], [5.341, 3.475, 5.778], [5.648, 10.071, 9.304], [8.114, 6.022, 12.588], [3.704, 10.429, 7.553], [3.813, 7.754, 8.006], [4.279, 10.213, 11.616], [0.625, 5.944, 10.556], [9.352, 4.511, 7.444], [2.787, 3.875, 6.14], [2.464, 6.004, 13.342], [4.206, 8.718, 5.66], [9.389, 3.338, 12.983], [10.145, 9.911, 9.298], [8.744, 5.879, 11.112], [8.359, 2.102, 12.982], [1.099, 9.785, 14.01], [7.197, 1.58, 5.5], [6.458, 8.711, 11.323], [3.312, 4.226, 9.269], [6.566, 6.348, 12.076], [8.646, 0.603, 7.493], [3.941, 3.827, 10.698], [1.56, 3.396, 7.087], [2.054, 3.38, 8.632], [3.407, 7.185, 9.418], [4.697, 3.33, 13.372], [1.266, 7.346, 11.004], [3.034, 0.736, 11.098], [2.142, 8.091, 9.857], [7.62, 7.162, 7.799], [9.89, 1.242, 5.257], [4.726, 0.668, 8.583], [5.792, 10.127, 10.913], [5.897, 1.374, 16.003], [8.622, 8.436, 7.796], [0.05, 9.956, 10.869], [7.07, 6.927, 9.332], [3.731, 1.283, 9.71], [6.113, 8.601, 15.877], [9.582, 4.357, 9.04], [0.354, 4.46, 6.808], [6.813, 0.816, 11.254], [4.675, 0.869, 5.323], [4.265, 4.461, 6.492], [0.803, 8.134, 16.178], [3.661, 10.243, 5.928], [2.775, 5.731, 9.335], [8.454, 5.859, 7.215], [0.151, 8.424, 11.488], [5.608, 1.663, 7.66], [9.34, 0.07, 11.751], [6.298, 7.531, 6.912], [1.935, 1.286, 19.651], [6.133, 1.294, 23.586], [4.443, 4.837, 19.773], [4.695, 1.293, 22.061], [5.746, 1.328, 18.164], [9.95, 4.789, 22.056], [5.807, 10.042, 21.774], [8.578, 4.787, 23.525], [3.281, 6.549, 21.581], [9.945, 1.293, 22.058], [1.644, 3.06, 17.842], [4.692, 8.294, 22.066], [3.279, 10.046, 21.578], [7.28, 10.042, 23.159], [8.539, 3.033, 21.573], [3.088, 6.543, 19.445], [7.283, 6.541, 23.159], [7.283, 3.038, 23.157], [9.658, 1.255, 19.956], [8.707, 7.092, 13.619], [3.322, 8.298, 23.538], [0.391, 4.768, 18.304], [6.876, 6.494, 17.791], [8.533, 6.543, 21.574], [3.121, 10.042, 19.432], [8.318, 10.053, 19.479], [0.881, 8.294, 23.586], [9.643, 4.831, 19.937], [2.03, 6.543, 23.163], [8.249, 3.032, 19.517], [5.816, 3.041, 21.765], [7.138, 1.242, 19.693], [1.91, 8.299, 19.619], [3.055, 3.041, 19.404], [0.566, 3.041, 21.766], [6.138, 4.789, 23.586], [0.414, 1.29, 18.277], [5.886, 4.528, 16.048], [1.8, 10.058, 17.785], [2.032, 3.041, 23.16], [7.092, 10.168, 17.735], [9.646, 8.26, 19.933], [0.559, 6.543, 21.773], [4.453, 8.222, 19.829], [0.557, 10.044, 21.772], [8.23, 6.57, 19.47], [2.028, 10.044, 23.162], [8.574, 8.293, 23.529], [6.907, 3.061, 17.988], [5.754, 4.75, 18.113], [3.323, 1.294, 23.535], [3.288, 3.04, 21.577], [5.706, 8.3, 17.992], [5.808, 6.544, 21.775], [0.886, 4.79, 23.586], [9.944, 8.294, 22.058], [4.699, 4.79, 22.062], [0.112, 4.66, 16.292], [1.932, 4.778, 19.706], [9.773, 10.013, 18.074], [8.529, 10.044, 21.572], [7.144, 4.834, 19.674], [4.441, 1.348, 19.864], [6.134, 8.292, 23.589], [1.694, 6.464, 17.868], [3.77, 6.384, 14.2], [0.881, 1.296, 23.587], [7.115, 8.343, 19.5], [0.41, 8.291, 18.243], [1.232, 6.456, 14.303], [3.327, 4.792, 23.531], [8.573, 1.288, 23.532], [7.191, 10.313, 13.564], [4.529, 10.054, 17.98], [4.377, 2.993, 17.788], [4.62, 3.112, 15.433], [3.288, 8.665, 15.567], [2.94, 4.356, 15.676], [1.272, 3.154, 15.644], [2.05, 10.386, 15.688], [4.963, 8.362, 13.749], [-0.152, 8.34, 14.404], [8.354, 4.596, 13.364], [2.626, 6.841, 16.011], [9.606, 6.566, 17.968], [8.303, 5.501, 15.882], [7.22, 10.189, 15.661], [2.426, 4.517, 12.712], [0.537, 1.264, 16.207], [8.996, 9.319, 15.381], [9.655, 2.992, 18.112], [2.857, 1.964, 12.102], [4.238, 6.707, 17.65], [2.982, 1.631, 15.327]]}, "run_times": ["melt and quench of 2 cells with the learned potential PET-MAD, 64 runs (166 atoms): 2,000 to 5,212 s each on 4 vCPUs (AMD EPYC, Intel Xeon).", "r²SCAN relaxation, 128 runs (166 atoms): 101 to 847 s each on 16 vCPUs (AMD EPYC, Intel Xeon).", "HSE06 single point, 4 runs (166 atoms): 490 to 643 s each on 16 vCPUs (AMD EPYC)."]}